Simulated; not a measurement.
{"formula": "C4H4N6", "space_group": "Fdd2", "property": "band gap", "method": {"name": "HSE06, without phonons or spin–orbit coupling, but for the values that name the coupling", "program": "dft", "known_error": "In our tests on crystals of molecules or rare-gas atoms, HSE06's gap was 2 to 4.6 eV narrower than our G₀W₀'s and 3.8 narrower than one measured band gap, though 0.3 above one edge of absorption."}, "notes": ["HSE06's band edges were sought on its k-mesh, at points where the ground state's bands lie at or near their edges, and where its own levels pointed to a narrower gap. So a place that symmetry doesn't fix is usually taken from those bands, and is only rough.", "Coordinates of k are in the reciprocal axes of the conventional cell."], "values": {"band_gap_eV": 5.63, "gap_type": "direct", "valence_top_at": "near k = (0, 0, 0.42)", "conduction_bottom_at": "near k = (0, 0, 0.42)", "least_direct_gap_eV": 5.63, "band_gap_with_spin_orbit_eV": 5.63}, "structure": {"cell": {"a": 13.365, "b": 16.91, "c": 5.045}, "sites": [["C", "16b", 0.0142, 0.1631, 0], ["C", "16b", 0.043, 0.09, 0.9106], ["H", "16b", 0.032, 0.2208, 0.922], ["H", "16b", 0.0892, 0.0698, 0.7487], ["N", "16b", 0.0024, 0.4598, 0.5824], ["N", "16b", 0.0452, 0.3468, 0.7167], ["N", "16b", 0.0563, 0.4214, 0.7689]], "relaxed_in": "r²SCAN+rVV10", "starting_structure": "a measured one from the Crystallography Open Database"}, "ground_state": {"method": "r²SCAN+rVV10", "program": "dft", "energy_above_hull_meV_per_atom": 451, "band_gap_eV": 4.69, "magnetic_order": "none"}, "notes_on_the_results": {"notes": ["Spin–orbit coupling doesn't change the gap in r²SCAN on this structure, and so is taken not to change HSE06's.", "The remaining notes are on the crystal's structure and ground state.", "Another structure of this formula, a measured one (COD 4301453) in space group Pnma, made of separate C₄N₅ and NH₄ groups, lies 163 meV per atom below the crystal."]}, "run_times": {"this_property": ["HSE06 single point with band energies (28 atoms, 24 k-points, bands at 2 k-points): 22 s on 16 vCPUs (AMD EPYC).", "r²SCAN single point (28 atoms, 45 k-points): 7 s on 4 vCPUs (AMD EPYC 9R45).", "r²SCAN single point (28 atoms, 160 k-points): 10 s on 16 vCPUs (AMD EPYC).", "r²SCAN single point with band energies, 3 runs (28 atoms, 45 k-points): from 6 s (bands at 24 k-points) to 11 s (bands at 45 k-points) on 16 vCPUs (AMD EPYC), summing to 26 s.", "r²SCAN+SOC single point with band energies (28 atoms, 45 k-points, with a search for the band edges over many further k-points): 26 s on 16 vCPUs (AMD EPYC).", "Together these used 23 vCPU-minutes.", "Of these, the runs added for a study of the band edges with spin–orbit coupling (methods run: r²SCAN, r²SCAN+SOC) used 17 vCPU-minutes.", "A calculation may also rest on runs that weren't added for it."]}}